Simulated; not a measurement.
{"formula": "C6H14N4", "space_group": "C2/c", "property": "orbital make-up of the electronic states", "method": {"name": "r²SCAN+rVV10, with Löwdin's projections of the states", "program": "our DFT code", "known_error": "In our tests on 61 crystals, our DFT code and VASP agreed within 0.05 eV on a centre and 1 point on a share nine times in ten, but another choice of orbitals often changes a share by 10 to 60% of itself, and typically moves a centre by 0.1 eV, or by 0.3 for an early metal's d and 0.7 for a metal's p."}, "notes": ["Our DFT code projects the states on free atoms' orbitals, made orthogonal by Löwdin's method, and our own script averages over energy, so counts and shares are approximate.", "A shell's centre is the mean energy of the middle 80% of its filled states, over all its element's atoms, and its marks are the means around their 10% and 90% points. Its count includes its share of the bonds, so a formally empty shell has one too.", "What a shell has below the lowest energy that is counted, as in the 2s bands of N, O and F, is left out, so its count can be short.", "Energies are from the valence-band top, and states are counted down to −12 eV. A shell may have gaps between its marks, so its centre is a mean and needn't be a level. Weight in a distant band can pull a mark far out, and the centre too.", "The shares of the highest filled and the lowest empty state are means over any states that are degenerate with them. Those within 0.3 eV can differ, since a flatter band nearby can outweigh that state.", "The rest of the states lies in shells that aren't named, such as most elements' outer s, or in no orbital, as between the atoms.", "The remaining notes are on the crystal's structure and ground state.", "In a crystal of molecules, the gap in r²SCAN+rVV10 was typically 35 to 45% narrower than by G₀W₀ in our tests."], "values": {"filled_shells": {"C 2p": {"electrons_per_atom": 2.9, "centre_eV": -6.52, "lower_mark_eV": -9.3, "upper_mark_eV": -4.2}, "H 1s": {"electrons_per_atom": 0.7, "centre_eV": -6.43, "lower_mark_eV": -9.7, "upper_mark_eV": -3.5}, "N 2p": {"electrons_per_atom": 3.2, "centre_eV": -4.8, "lower_mark_eV": -8.9, "upper_mark_eV": -0.5}}, "shares_within_0.3_eV_of_the_valence_band_top_percent": {"N 2p": 76, "C 2p": 12, "H 1s": 10, "the rest": 2}, "shares_within_0.3_eV_of_the_conduction_band_bottom_percent": {"C 2p": 50, "N 2p": 28, "H 1s": 11, "the rest": 11}, "shares_of_the_highest_filled_state_percent": {"N 2p": 78, "C 2p": 11, "H 1s": 10, "the rest": 2}, "shares_of_the_lowest_empty_state_percent": {"C 2p": 48, "N 2p": 25, "H 1s": 14, "the rest": 13}}, "structure": {"cell": {"a": 10.666, "b": 10.225, "c": 8.696, "beta": 124.83}, "sites": [["C", "8f", 0.1052, 0.1167, 0.4773], ["C", "8f", 0.1585, 0.4621, 0.2281], ["C", "8f", 0.1787, 0.1966, 0.7812], ["H", "8f", -0.004, 0.1615, 0.4309], ["H", "8f", 0.0846, 0.0176, 0.421], ["H", "8f", 0.059, 0.3974, 0.1667], ["H", "8f", 0.0726, 0.2526, 0.7017], ["H", "8f", 0.1573, 0.1731, 0.4198], ["H", "8f", 0.1453, 0.4809, 0.6134], ["H", "8f", 0.1615, 0.4724, 0.829], ["N", "8f", 0.2013, 0.1121, 0.6796], ["N", "8f", 0.2243, 0.293, 0.039]], "relaxed_in": "r²SCAN+rVV10", "starting_structure": "a measured one from the Crystallography Open Database"}, "ground_state": {"method": "r²SCAN+rVV10", "program": "our DFT code", "energy_above_hull_meV_per_atom": 200, "magnetic_order": "none"}, "notes_on_the_results": {"notes": ["The remaining notes are on the crystal's structure and ground state.", "Its volume ends 7% smaller and its cell's b ends 6% shorter than in the measured structure from which it began. The calculation leaves out thermal and zero-point expansion."]}, "run_times": {"this_property": ["Our DFT code, r²SCAN+rVV10 single point with density of states (48 atoms, 4×4×4 k-mesh, 648-point k-mesh for the density of states): 54 s on 16 vCPUs (AMD EPYC)."]}}